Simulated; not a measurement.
{"material": "amorphous Sn₇₇In₂₃ oxide", "family": "amorphous oxide semiconductors", "design": {"base": "Sn", "second": "In", "second_percent": 23, "third": null, "third_percent": 0, "fourth": null, "fourth_percent": 0}, "nominal_atomic_percent": {"In": 7.97, "O": 65.34, "Sn": 26.69}, "method": "The learned potential PET-MAD-S 1.6 cooled 6 melts of about 100 atoms (starting temperature 3300 to 3800 K) at 75 to 220 K/ps, with its pressure corrected to DFT's, to 45% of their starting temperature, and then to 300 K in a few ps. r²SCAN+rVV10 then relaxed each glass's atoms and volume at 0 K. Springs kept the hot anions from pairing. So fast a quench leaves more disorder than a real glass has, and the composition may really crystallise or unmix. VASP then calculated the cells in r²SCAN+rVV10 at one k-point, without spin. A cell counts as relaxed if no force is over 0.15 eV/Å. A learned potential proposes how the ions follow a strain or a field, and directions in which it slides are pinned. That can leave one cell's modulus a fifth too high. The moduli are Voigt's averages, an upper bound. Neighbours are counted within 1.32 times the cation's usual distance to its three nearest anions, and their means are over the cations. The mean bond length averages each kind of bond's median. The formation energy is from the elements' crystals and molecules, whose runs had their own cutoff and k-meshes, with no correction. The electrons' responses are plain r²SCAN's. ε∞ is from our DFT code, by perturbation theory on a 3×3×3 mesh, with the cells as VASP had relaxed them. The ions' part of κ is VASP's, with Born charges from a finite field at one k-point. The spectrum is VASP's, of independent electrons on a 3×3×3 mesh, with the empty bands raised by HSE06's shift. Tauc's line is fitted where α is 30,000 to 200,000 per cm, and no gap is given where it ends well below the cells' lowest transitions. The index is at 633 nm, from our DFT code's ε∞, with that spectrum's dispersion.", "check_against_measurements": {"summary": "Against measurements on dense films and bulk glasses of oxides and oxynitrides, this method's mean error, and its root-mean-square error in a change, were: density 1% low and 5% (45 cases); Young's modulus 18% low and 21% (29 cases); index 1% high and 3% (34 cases); dielectric constant κ 3% low and 37% (76 cases); Tauc gap 13% low and 23% (31 cases, and 1 with no value). Over amorphous materials of all sorts, they were 1% high and 2% for 50 bond lengths, and 1% high and 13% for 53 coordination numbers. No formation energy or thermal conductivity was compared. Those cases had ε∞ from VASP's finite field at one k-point, so the index and κ with our DFT code's ε∞ haven't been compared with measurements.", "properties": {"density": {"bar": "met", "least_change_taken_as_resolved": "12%"}, "Young's modulus": {"bar": "missed, with an error in a change of 21% (23% among films), against a bar of 11% and 64% for predicting no change", "least_change_taken_as_resolved": "26%"}, "refractive index": {"bar": "missed, with an error in a change of 4.1% among films, against a bar of 3.5% and 19% for predicting no change", "least_change_taken_as_resolved": "7%"}, "dielectric constant κ": {"bar": "missed, with an error in a change of 37% (45% among films), against a bar of 15% and 90% for predicting no change", "least_change_taken_as_resolved": "57%"}, "mean bond length": {"bar": "missed, with an error in a change of 2.7% among films, against a bar of 2% and 22% for predicting no change", "least_change_taken_as_resolved": "4%"}, "mean coordination number": {"bar": "missed, with an error in a change of 13% (15% among films), against a bar of 10% and 69% for predicting no change", "least_change_taken_as_resolved": "17%"}}}, "density_g_per_cm3": {"mean": 6.574, "standard_error": 0.061, "cells": 6}, "youngs_modulus_gpa": {"mean": 121.003, "standard_error": 6.488, "cells": 6}, "refractive_index": {"mean": 2.148, "standard_error": 0.015, "cells": 4}, "static_dielectric_constant": {"mean": 14.887, "standard_error": 0.741, "cells": 4}, "tauc_gap_ev": {"mean": 2.137, "standard_error": 0.033, "cells": 4}, "mean_coordination": {"mean": 5.866, "standard_error": 0.058, "cells": 6}, "mean_bond_length_angstrom": {"mean": 2.092, "standard_error": 0.004, "cells": 6}, "formation_energy_ev_per_atom": {"mean": -1.741, "standard_error": 0.007, "cells": 6}, "reuss_lower_bound_on_youngs_modulus_gpa": 110.218, "neighbours": {"In": {"O": {"number": 6.083, "median_distance_angstrom": 2.179}}, "O": {"In": {"number": 0.741, "median_distance_angstrom": 2.179}, "Sn": {"number": 2.371, "median_distance_angstrom": 2.064}}, "Sn": {"O": {"number": 5.801, "median_distance_angstrom": 2.064}}}, "spectrum": {"note": "Near and below the gap it includes the defect states that so fast a quench leaves.", "photon_energy_ev": [1.1, 1.6, 2.1, 2.6, 3.1, 3.6, 4.1, 4.6, 5.1], "epsilon_2": [0.0, 0.0, 0.034, 0.152, 0.424, 0.803, 1.045, 1.323, 1.583]}, "notes_on_the_results": {"remarks": ["1 of the 6 melts showed Bragg peaks at first, and ended amorphous only when cooled again, faster.", "HSE06's highest filled and lowest empty levels at Γ, which may be a defect's, lie 2.22, 1.89, 1.94, 2.12 eV apart in the cells. It puts the six levels on each side of the gap 1.10 eV further apart, on average, than r²SCAN does.", "Tauc's line is fitted to the cells' mean r²SCAN spectrum of independent electrons, raised by that much, where α is 30,000 to 200,000 cm⁻¹. α first reaches 10,000 cm⁻¹ at 2.65 eV and 100,000 cm⁻¹ at 4.15 eV.", "The cells' own indices are 2.135, 2.139, 2.191, 2.126, and those cells' mean density is 6.534 g/cm³."]}, "run_times": ["melt and quench on the learned potential PET-MAD-S 1.6 (101 atoms): 3,226 s on 16 vCPUs (AMD EPYC).", "r²SCAN response to a field in our DFT code, 4 runs (101 atoms): 29 to 35 s each on one H100."]}